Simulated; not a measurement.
{"step": "N2* → 2 N*", "face": "Al₃Ti(110)", "about": "Part of a network of reactions for the thermal atomic layer deposition of Al3Ti on itself. The slab was cut from the crystal at rev-vdW-DF2's lattice (a = 3.833, c = 8.610 Å), and is 8.1 Å thick, with its lowest 57% of atoms held and Al outermost. In rev-vdW-DF2 it had the lowest surface energy of 23 endings of 9 low-index faces that aren't polar, each in its smallest cell, at chemical potentials midway between those of the film's equilibria with its two neighbouring solids. In rev-vdW-DF2's tests of this slab with Cl, CO and an adatom, a finer k-mesh than the energies' moved an energy of adsorption by up to 0.03 eV (1.9%), a wider cell (where the site was the same) by 0.007 eV (0.5%), and more held layers by 0.07 eV (4.5%), where the percentages are of those energies' mean size.", "method": "Plane-wave PAW DFT in our DFT code. rev-vdW-DF2 made the structures and vibrations, from starts that learned potentials proposed, and r²SCAN+rVV10, optB88-vdW and RPBE are single points on those structures. optB88-vdW is close kin to rev-vdW-DF2, so their agreement shows little, and RPBE has no dispersion, so it binds large fragments too weakly. A star marks what is adsorbed. Each fragment is alone in its cell on a clean face, where a film that grows is crowded and rough. Energies are electronic, with no zero-point energy unless they say so. The slab is Al66Ti18, with its lowest 48 atoms held, in a cell of 1.40 nm² by 22.5 Å, with a dipole correction. Its k-mesh is 2×2 shifted for structures and 3×3 shifted for energies, which are extrapolated from a Gaussian smearing of 0.2 eV. Each energy had a search for lower electronic states. rev-vdW-DF2's also tested for a magnet, and the other methods have spin only where it found one. Wavenumbers are with the slab held still, so by the reduced mass the stretch of a bond to one of its atoms is too low, by up to about half where that atom is much the lighter. Reactants and products are each at their lowest found, and apart, from runs that aren't among those timed here. Free molecules and solids were relaxed in rev-vdW-DF2 too, in cells and meshes of their own, and each method has one cutoff for them and the slab. Atoms count as bonded within 1.22 times the sum of their covalent radii plus 0.1 Å, and hollows of different stacking aren't told apart.", "search": "The learned potential PET-MAD began 18 scans and 40 guesses with the bonds half made, and refined the lowest, which it also tried at 24 other places. Another learned potential climbed from 32 copies of the lowest tops. DFT tried 1 of the lowest paths, and a lower one may exist. Moves between sites and conformers are taken to be faster than the step. One calculator jumped between all these structures, which is the likely cause of any warning on its trajectory's energy.", "known_errors": ["Against 15 barriers of small molecules on Ru, Rh, Ir and NiAl, derived from measurements (three are those of functionals that match molecular beams, one of them RPBE), the mean absolute error was 0.41 eV (46% of the mean size) in rev-vdW-DF2, 0.50 (55%) in r²SCAN+rVV10, 0.35 (39%) in optB88-vdW and 0.16 (18%) in RPBE. On average rev-vdW-DF2 put the 7 from the gas 0.56 eV (77%) too low, the 5 splittings on the surface 0.29 eV (31%) too low and the 3 recombinations 0.28 eV (22%) too high. In rev-vdW-DF2, 29 differences between them of over 0.2 eV (0.87 on average) were 58% off, and 86% had the right sign. So rev-vdW-DF2 missed our pass mark (0.2 eV and 25%, with differences under 50% off and 85% right in sign). RPBE met it. Trends between faces are barely tested. No measured case had a halogen, a precursor or a large ligand, or was on Mo or a silicide.", "A random 162 steps were searched again on PET-MAD alone, about three times as hard and from another seed. In rev-vdW-DF2 its top was over 0.1 eV lower (about 14% of a typical barrier) in 24, and that much higher in 11. Only 10 of the lower ones were converged saddles that lead to the products, and those were at most 0.5 eV lower.", "As a test of the program alone, VASP made r²SCAN+rVV10 single points on the same structures for 1099 steps of smaller fragments without spin. Its barriers differed from our DFT code's by a mean 0.004 eV (0.6% of their mean size), and by at most 0.03."], "outcome": "The top is a saddle that was converged on DFT's forces, with a negative curvature along its mode. DFT relaxations from its two sides gave the structures before and after it. Those could stop at 0.05 eV/Å, so either may be a shelf and no true minimum.", "top_above_the_reactants_eV": {"rev-vdW-DF2": 0.3, "r²SCAN+rVV10": 0.32, "optB88-vdW": 0.25, "RPBE": 0.32, "range": "0.07 eV, 24% of their mean size (0.07 eV without RPBE)"}, "top_above_the_free_molecule_eV": {"rev-vdW-DF2": -0.43, "r²SCAN+rVV10": -0.36, "optB88-vdW": -0.54, "RPBE": 0.48, "range": "1.02 eV, 225% of their mean size (0.18 eV without RPBE)", "signs": "differ, but only by RPBE's"}, "reaction_energy_eV": {"rev-vdW-DF2": -1.97, "r²SCAN+rVV10": -2.1, "optB88-vdW": -2.14, "RPBE": -1.82, "range": "0.32 eV, 16% of their mean size (0.17 eV without RPBE)", "signs": "agree"}, "rates": {"about": "By transition-state theory, at kT/h over the highest in free energy of the top and the two sides, with no tunnelling, diffusion or count of equivalent paths. Where two fragments meet, a constant is per site, and is to be multiplied by both coverages. The adsorbate's atoms vibrate harmonically on a rigid slab, with imaginary modes and those under 50 cm⁻¹ raised to that, which understates the entropy of what is loosely bound.", "°C": [200, 300, 400], "forward": {"rev-vdW-DF2_zero_point_change_to_the_top_eV": -0.05, "rev-vdW-DF2_prefactor_over_the_top_at_300_°C_per_s": "1.2e+13", "log10_rate_constant_per_s": {"rev-vdW-DF2": [10.3, 10.8, 11.2], "r²SCAN+rVV10": [10.1, 10.7, 11.1], "optB88-vdW": [10.9, 11.3, 11.6], "RPBE": [10.1, 10.7, 11.1], "range": [0.8, 0.6, 0.5], "range_without_RPBE": [0.8, 0.6, 0.5]}}, "backward": {"rev-vdW-DF2_zero_point_change_to_the_top_eV": -0.06, "rev-vdW-DF2_prefactor_over_the_top_at_300_°C_per_s": "1.6e+13", "log10_rate_constant_per_s": {"rev-vdW-DF2": [-10.5, -6.3, -3.4], "r²SCAN+rVV10": [-12.0, -7.6, -4.4], "optB88-vdW": [-11.7, -7.3, -4.2], "RPBE": [-9.1, -5.2, -2.4], "range": [2.9, 2.4, 2.0], "range_without_RPBE": [1.5, 1.3, 1.0]}}, "from_the_gas": {"about": "Of an ideal gas that is trapped at every collision, and then either leaves or takes this step, on 15 sites a nm².", "collisions_per_site_and_s_at_10_Pa": [15000.0, 14000.0, 13000.0], "log10_chance_per_collision": {"rev-vdW-DF2": [0.0, -0.2, -0.4], "r²SCAN+rVV10": [-0.2, -0.5, -0.8], "optB88-vdW": [0.0, 0.0, -0.1], "RPBE": [-8.5, -7.6, -7.0], "range": [8.5, 7.6, 6.9], "range_without_RPBE": [0.2, 0.5, 0.7]}}}, "in_rev-vdW-DF2": {"apart": {"N2*": "N to 2 Al and 1 Ti (×2)", "N*": "N to 2 Al and 1 Ti"}, "along_the_path": {"before": {"eV_against_the_top_on_the_structures_mesh": -0.29, "parting_N1–N2_Å": 1.44, "bonded": "N to 2 Al and 1 Ti (×2)"}, "top": {"eV_against_the_top_on_the_structures_mesh": 0.0, "parting_N1–N2_Å": 1.81, "bonded": "N to 2 Al and 1 Ti (×2)"}, "after": {"eV_against_the_top_on_the_structures_mesh": -2.16, "parting_N1–N2_Å": 2.98, "bonded": "N to 2 Al and 1 Ti (×2)"}}, "at_the_top": {"bonds_to_the_slab_Å": {"N1–Al(s)": [1.9, 1.9], "N1–Ti(s)": [2.08], "N2–Al(s)": [1.9, 1.9], "N2–Ti(s)": [2.08]}, "own_bonds_Å": {"N1–N2": 1.81}, "bader_charge_e": -3.26, "bader_charges_e": {"N1": -1.63, "N2": -1.63}, "work_function_eV": {"clean": 4.3, "with_it": 4.33}, "d_band_centre_of_the_bonded_atoms_when_clean_eV": 1.23, "largest_move_of_a_slab_atom_Å": 0.2, "wavenumbers_cm-1": "458i 239 402 422 493 588", "structure_Å": "N1 0.00 0.00 0.60; N2 0.00 1.81 0.60; Ti(s) 0.00 0.90 -1.28; Al(s) -1.44 -1.15 0.12; Al(s) 1.43 -1.15 0.12; Al(s) 1.44 2.96 0.12; Al(s) -1.43 2.96 0.12"}}, "notes": ["In RPBE the reactant lies above the free molecule at this structure, so that method's rates here mean little.", "No barrier was sought between the gas and its adsorbed state."], "run_times": ["a search for a fragment's poses with the learned potential PET-MAD (86 atoms): 210 s on 16 vCPUs (AMD EPYC).", "a search for a step's saddles with the learned potential PET-MAD (86 atoms): 729 s on 16 vCPUs (Intel Xeon).", "rev-vdW-DF2 search for a saddle and its ends in our DFT code, with the learned potential PET-MAD choosing the steps (86 atoms): 535 s on 16 vCPUs (Intel Xeon).", "rev-vdW-DF2 relaxation of a slab in our DFT code (84 atoms): 22 s on 16 vCPUs (AMD EPYC).", "rev-vdW-DF2 single point on a slab in our DFT code, with a search for lower electronic states, 3 runs (84 to 86 atoms): 23 to 285 s each on 16 vCPUs (AMD EPYC).", "r²SCAN+rVV10 single point on a slab in our DFT code, with a search for lower electronic states, 2 runs (84 to 86 atoms): 110 to 476 s each on 16 vCPUs (AMD EPYC, Intel Xeon).", "optB88-vdW single point on a slab in our DFT code, with a search for lower electronic states, 2 runs (84 to 86 atoms): 43 to 90 s each on 16 vCPUs (AMD EPYC, Intel Xeon).", "RPBE single point on a slab in our DFT code, with a search for lower electronic states, 2 runs (84 to 86 atoms): 31 to 164 s each on 16 vCPUs (AMD EPYC, Intel Xeon).", "searches for saddles and their ends with a learned potential, and not DFT (86 atoms): 20 s on one shared H100.", "rev-vdW-DF2 force constants of an adsorbate by finite differences in our DFT code (86 atoms): 104 s on 16 vCPUs (AMD EPYC)."]}